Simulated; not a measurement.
{"formula": "YSi3", "space_group": "I4/mmm", "property": "vacancy", "of": {"defect": "Y vacancy", "site": ["Y", "4d", 0, 0.5, 0.25], "charge": 0}, "method": {"name": "r²SCAN supercell, relaxed in a fixed cell", "program": "dft", "known_error": "In 25 pure metals the vacancy's energy was 0.3 eV from the measured one on average and up to 1.1 eV off; no alloy or metallic compound was checked, and of magnetic compounds only two oxides, whose O vacancies were 0.3 and 0.9 eV too high."}, "notes": ["It is in a supercell of 64 atoms that repeats every 10.2 Å.", "Its cell was run without spin, so no moment was looked for.", "In the compound the chemical potential of Y is at most its element's, and wherever it is lower, the vacancy costs less by as much.", "An element's sites are numbered in the order in which the structure lists them.", "The remaining notes are on the crystal's structure and ground state.", "A real form can lie above another if it is made at high pressure or temperature. DFT can also misrank two forms, as r²SCAN puts rutile above anatase, and hcp Co above bcc."], "caution": "The crystal's structure or ground state is in some doubt; see the notes after the results.", "structure": {"cell": {"a": 7.213, "c": 10.865}, "sites": [["Y", "4d", 0, 0.5, 0.25], ["Y", "4e", 0, 0, 0.1707], ["Si", "8i", 0.3287, 0, 0], ["Si", "16m", 0.187, 0.187, 0.3896]], "relaxed_in": "r²SCAN", "starting_structure": "a calculated one from the Materials Project"}, "values": {"formation_energy_with_its_atom_put_in_its_element_eV": 2.72, "the_same_with_no_atom_moved_eV": 2.98, "element_as": "hcp Y (space group P6_3/mmc, ferromagnetic in r²SCAN, unlike the real metal; the moments lower that metal by about 40 meV per Y atom)", "change_of_net_moment_muB": null}, "ground_state": {"method": "r²SCAN", "program": "dft", "energy_above_hull_meV_per_atom": 161, "magnetic_order": "none"}, "notes_on_the_results": {"notes": ["Of the sites that DFT relaxed, the cheapest is Y1.", "Relaxing moves the nearest atoms: 12 Si by 0.08 Å inwards on average.", "A learned potential (PET-OMat) gave DFT its first guesses, and found no other low minimum by pushing the atoms around this vacancy. Also relaxed: Y2, 0.07 eV higher (its largest move is Si's 0.11 Å).", "The remaining notes are on the crystal's structure and ground state.", "Another structure of this formula, one built by analogy with a form of YGe₃, in space group Cmcm, lies 19 meV per atom below the crystal."]}, "run_times": {"this_property": ["The learned potential PET-OMat, relaxations of a supercell with a vacancy (63 atoms, 2 defect positions): 36 s on 16 vCPUs (Intel Xeon).", "r²SCAN relaxation in a fixed cell, 3 runs (3×3×3 k-mesh): from 13 s (64 atoms, 3 steps) to 32 s (63 atoms, 4 steps) on 16 vCPUs, summing to 62 s.", "r²SCAN single point, 3 runs: from 5 s (16 atoms, 8×8×8 k-mesh) to 1.7 min (63 atoms, 128 k-points) on 16 vCPUs, summing to 3.3 min.", "r²SCAN single point, 3 runs: from 7 s (16 atoms, 108 k-points) to 42 s (63 atoms, 3×3×3 k-mesh) on 4 vCPUs, summing to 90 s.", "Together these used 85 vCPU-minutes.", "Its runs, timed or not, include those on the perfect crystal, but not any shared ones behind its element's energy."]}}